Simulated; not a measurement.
{"formula": "BaAgAuGeSe4", "space_group": "C2", "property": "band gap", "method": {"name": "HSE06, without phonons or spin–orbit coupling, but for the values that name the coupling", "program": "dft", "known_error": "In our tests on 80 compounds of Cu or Ag, HSE06 missed the measured gap by 0.35 eV on average, and was usually too narrow."}, "notes": ["The change that spin–orbit coupling makes to the gap is from HSE06 made self-consistent with it.", "Coordinates of k are in the reciprocal axes of the conventional cell."], "values": {"band_gap_eV": 0.82, "gap_type": "direct", "valence_top_at": "zone-boundary point k = (0, 1, 0)", "conduction_bottom_at": "zone-boundary point k = (0, 1, 0)", "least_direct_gap_eV": 0.82, "band_gap_with_spin_orbit_eV": 0.8, "least_direct_gap_with_spin_orbit_eV": 0.8}, "structure": {"cell": {"a": 9.983, "b": 8.336, "c": 6.89, "beta": 131.18}, "sites": [["Ag", "2a", 0, 0, 0], ["Ba", "2b", 0, 0.6793, 0.5], ["Au", "2a", 0, 0.3456, 0], ["Ge", "2b", 0, 0.175, 0.5], ["Se", "4c", 0.1827, 0.3394, 0.8778], ["Se", "4c", 0.1869, 0.0111, 0.4899]], "relaxed_in": "r²SCAN+rVV10", "starting_structure": "a calculated one from the Open Quantum Materials Database"}, "ground_state": {"method": "r²SCAN+rVV10", "program": "dft", "energy_above_hull_meV_per_atom": 9, "band_gap_eV": 0.37, "band_gap_with_spin_orbit_eV": 0.36, "magnetic_order": "none"}, "notes_on_the_results": {"notes": ["The coupling changes the ground state's gap, and its direct gaps on average, by so little that the bands are taken not to be inverted by it."]}, "run_times": {"this_property": ["HSE06 single point with band energies, 2 runs (8 atoms): 38 s (45 k-points, bands at 2 k-points) and 48 s (4×4×4 k-mesh, bands at 1 k-point) on 16 vCPUs (AMD EPYC).", "HSE06 single point, 2 runs (8 atoms): 59 s (4×4×4 k-mesh) and 59 s (45 k-points) on 16 vCPUs (AMD EPYC).", "HSE06+SOC single point with band energies (8 atoms, 45 k-points, bands at 2 k-points): 3.0 min on 32 vCPUs (AMD EPYC).", "Together these used 2.5 vCPU-hours."]}}